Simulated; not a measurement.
{"material": "amorphous As₃₅Te₆₅", "nominal_atomic_percent": {"As": 35.0, "Te": 65.0}, "how_its_cells_were_made": "A learned potential (a NEP) cooled 6 melts of about 99 atoms (starting temperature 1200 K) at 0.7 K/ps, under 0.3 GPa, and another, PET-MAD, annealed them. VASP, in r²SCAN+rVV10 without spin, then relaxed each glass's atoms and volume at 0 K. The melts were cooled under a load, which was chosen to bring six trial glasses near their measured densities. So fast a quench leaves more disorder than a real glass has, and the composition may really crystallise or unmix.", "cell": "Number 5 of 6. One cell's values scatter about the glass's.", "atoms_in_the_cell": {"As": 36, "Te": 66}, "structure": {"method": "A learned potential's quench, last relaxed in r²SCAN+rVV10 by our DFT code.", "cubic_cell_side_angstrom": 14.988, "positions_angstrom": {"As": [[14.16, 8.89, 9.52], [8.74, 2.01, 13.69], [4.16, 1.63, 7.65], [12.24, 1.91, 7.26], [11.54, 13.77, 0.83], [0.65, 3.3, 10.46], [2.31, 12.81, 0.51], [12.92, 12.48, 5.89], [4.19, 0.46, 14.04], [1.73, 14.07, 6.63], [7.45, 11.64, 8.38], [1.15, 8.05, 8.25], [0.53, 2.11, 8.28], [11.26, 0.04, 4.65], [3.42, 12.33, 2.67], [8.18, 4.12, 12.59], [6.55, 4.91, 1.45], [9.07, 5.74, 14.23], [0.23, 0.52, 14.62], [9.61, 10.59, 7.68], [0.24, 0.65, 5.41], [11.13, 2.33, 14.26], [3.09, 8.48, 11.14], [10.8, 4.46, 0.54], [10.62, 6.78, 12.59], [6.01, 6.04, 8.35], [4.85, 10.09, 6.21], [2.25, 0.4, 8.73], [6.11, 9.54, 8.3], [2.19, 2.0, 4.59], [7.4, 12.68, 5.11], [14.25, 7.3, 11.41], [1.33, 12.01, 3.96], [8.48, 4.83, 4.32], [1.58, 6.67, 11.95], [2.43, 0.32, 0.81]], "Te": [[7.81, 7.72, 7.41], [10.77, 9.95, 9.92], [5.44, 6.78, 14.41], [10.87, 9.25, 13.65], [9.67, 12.74, 14.29], [13.61, 12.13, 0.23], [1.91, 5.45, 9.62], [4.19, 4.55, 13.23], [9.77, 1.33, 7.83], [2.73, 3.63, 6.61], [12.09, 1.51, 2.6], [1.52, 10.64, 11.29], [0.78, 3.76, 3.23], [12.78, 5.75, 14.2], [7.94, 9.37, 13.97], [11.06, 9.25, 1.68], [8.41, 3.13, 2.27], [8.82, 0.91, 5.17], [5.96, 1.39, 0.73], [9.96, 4.15, 10.63], [12.09, 6.25, 4.04], [7.78, 6.83, 2.79], [5.05, 2.77, 9.84], [4.33, 7.55, 5.72], [1.96, 8.16, 4.38], [5.1, 0.43, 3.35], [7.41, 14.02, 2.77], [14.84, 10.24, 2.63], [12.29, 3.3, 12.14], [3.14, 11.59, 9.23], [2.68, 2.04, 11.55], [11.01, 8.88, 4.7], [0.11, 3.12, 14.24], [6.21, 4.04, 5.42], [6.63, 10.26, 4.29], [11.9, 7.66, 8.81], [10.79, 12.94, 7.35], [4.09, 9.11, 13.49], [13.22, 3.44, 4.32], [4.56, 12.85, 14.11], [8.24, 8.02, 11.18], [6.44, 14.14, 11.32], [14.06, 9.1, 13.27], [10.68, 4.92, 6.43], [14.81, 12.75, 7.94], [11.09, 14.17, 12.11], [4.57, 4.53, 3.1], [13.47, 7.24, 1.6], [8.58, 10.82, 1.45], [0.03, 14.18, 3.19], [12.65, 4.32, 8.36], [7.55, 3.93, 8.36], [7.47, 11.6, 11.03], [1.69, 9.4, 0.52], [10.88, 12.81, 3.22], [5.23, 13.7, 6.04], [2.55, 3.88, 0.42], [1.65, 10.53, 7.03], [8.57, 0.94, 11.25], [5.9, 6.52, 10.97], [13.47, 0.5, 9.15], [3.94, 9.78, 2.21], [13.31, 9.87, 6.01], [0.09, 6.89, 6.19], [13.51, 12.67, 12.41], [0.68, 14.67, 12.18]]}}, "density": {"method": "The volume that VASP's r²SCAN+rVV10 gave after the learned potential's quench.", "known_error": "It was about 4% under the measured density in 32 chalcogenide glasses and films.", "g_per_cm3": 5.48}, "thermal_conductivity": {"method": "Calculated by the harmonic theory of Allen and Feldman, in r²SCAN+rVV10 without spin, by our plane-wave PAW DFT code. That relaxed the cell's atoms again at its volume, to 0.003 eV/Å, and found its force constants by perturbation theory, at 300 eV and Γ. They were interpolated to 4×4×4 wavevectors, with the long-ranged forces of the Born charges. A mode's diffusivity sums its couplings to the others by the heat flux, and we gave that sum's delta function a Gaussian's standard deviation of 0.29 meV, which is four spacings of the lower half of the modes. The modes have Bose–Einstein statistics, and the structure is frozen at every temperature. Anharmonicity, the long free paths of sound waves, any electrons' heat and a film's interfaces are left out.", "known_error": "It usually reads low, and it failed its check on changes. For about 35 chalcogenide glasses and films at room temperature, it gave a median of about 0.75 of the measured value, and 0.6 to 1.15 for eight in ten. Most bulk selenides read about 0.7, as did Ge₂Sb₂Te₅, the best-measured film, while one laboratory's films and two Te-rich glasses mostly read high. It followed the changes among bulk Ge–Ga–Se glasses, but among like tellurides it did worse than assuming none. Other temperatures are unchecked, and many such glasses soften or crystallise below 600 K.", "at_300_k_w_per_m_k": 0.141, "along_x_y_and_z_at_300_k_w_per_m_k": [0.13, 0.15, 0.144], "by_temperature_w_per_m_k": {"100 K": 0.133, "150 K": 0.138, "200 K": 0.14, "250 K": 0.141, "300 K": 0.141, "400 K": 0.142, "500 K": 0.142, "600 K": 0.142}}, "dielectric_response": {"method": "Perturbation theory in r²SCAN+rVV10 by our DFT code, on one shifted k-point, with the ions' part from the harmonic modes at Γ. One soft mode can dominate that part in a cell.", "known_error": "These weren't checked against measurements, and defect levels in a quenched cell's gap can inflate them. In 99 chalcogenide cells the electronic constant was a median 6% above that of a method in VASP, and the static one 9%. In this cell, the program warned that the k-points may be too few for this response.", "electronic_dielectric_constant": 21.9, "static_dielectric_constant": 48.3, "mean_born_charges_e": {"As": 0.77, "Te": -0.42}}, "run_times": ["r²SCAN+rVV10 relaxation, perturbation theory with a field and Allen–Feldman sums in our DFT code (102 atoms): 3,933 s on 16 vCPUs (AMD EPYC)."]}